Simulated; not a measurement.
{"formula": "LiCr2VO6", "space_group": "R3", "property": "refractive index and optical absorption", "method": {"name": "r²SCAN+U by independent particles, moved to HSE06's gap, without excitons, local fields, phonons or spin–orbit coupling", "program": "dft", "known_error": "We have no test on magnets, and in our tests on 54 other crystals with direct gaps over 1.2 eV, it missed the refractive index measured below the gap by 3% on average."}, "notes": ["The onsets share the error of HSE06's gap. In our tests on 44 magnetic insulators of 3d metals, HSE06 missed the measured gap, mostly an edge of absorption, by 0.7 eV on average, and was usually too wide.", "Coordinates of k are in the reciprocal axes of the conventional cell.", "The remaining notes are on the crystal's structure and ground state.", "In our tests on oxides, the gap in r²SCAN with a U missed measured ones by 0.5 eV on average, and was about as often too wide as too narrow.", "r²SCAN+U can choose the wrong magnetic order, or give one to a crystal that really has none."], "caution": "Some of these results are doubtful; see the notes after them.", "values": {"refractive_index_at_long_wavelengths": 2.45, "electronic_permittivity": 5.98, "refractive_index_at_589_nm": 2.68, "refractive_index_at_589_nm_by_polarisation": {"across c": 2.73, "along c": 2.59}, "birefringence_at_long_wavelengths": 0.113, "birefringence_at_589_nm": 0.141, "abbe_number": null, "onset_of_direct_absorption_at_1_per_μm_eV": 2.58, "onset_above_band_gap_eV": 0.06, "onset_of_direct_absorption_at_10_per_μm_eV": 2.68, "direct_absorption_at_589_nm_per_μm": 0, "efficiency_of_an_ideal_solar_cell_0.5_μm_thick_by_direct_absorption_percent": 10.9}, "structure": {"cell": {"a": 4.945, "c": 13.608}, "sites": [["Li", "3a", 0, 0, 0], ["Cr", "3a", 0, 0, 0.2236], ["Cr", "3a", 0, 0, 0.7201], ["V", "3a", 0, 0, 0.5207], ["O", "9b", 0.0111, 0.3333, 0.1331], ["O", "9b", 0.0501, 0.6834, 0.2904]], "relaxed_in": "r²SCAN+U (U = 1 eV on Cr and 1 eV on V)", "starting_structure": "a calculated one from the Alexandria database"}, "ground_state": {"method": "r²SCAN+U", "program": "dft", "energy_above_hull_meV_per_atom": 56, "magnetic_order": "ferromagnetic"}, "notes_on_the_results": {"notes": ["Every transition is moved up by 1.28 eV, which makes the least direct gap 2.55 eV, as in HSE06. The band gap in HSE06 is 2.52 eV, and without phonons nothing is absorbed between the two.", "The transition across r²SCAN+U's least direct gap, at a point near k = (0, 0, 1.1), is weak: its Kane energy 2|p|²/m is 0.01 eV, as a mean over polarisations (0.02 across c and 0.00 along c). No transition at that point up to 3.0 eV higher has a mean Kane energy of 1 eV.", "The polarisations' onsets lie close together: their spread, from where one reaches 1 per μm to where all do, is 0.02 eV.", "Up to 10 eV, the mean ε₂, smoothed by 0.1 eV, has peaks of 5.7 at 3.0 eV, 5.3 at 5.4 eV and 7.5 at 8.3 eV.", "The mean index rises by 0.4406 from 656 to 486 nm, for an Abbe number of 3.8, which doesn't count, since the crystal absorbs at or near those wavelengths.", "Sunlight (AM1.5G) offers 6.0 mA/cm² above the band gap of 2.52 eV, of which a film 500 nm thick on a mirror, with no reflection at its front, absorbs 5.4. With only the radiative loss of a perfect absorber with that gap, a film's efficiency would be 10.9%. That is as uncertain as the absorption near the edge.", "The shift exceeds the gap that it corrects, so the strength of the absorption near the edge is uncertain. Where that absorption is strong, the index is uncertain too, even at long wavelengths. In a magnet one shift for all transitions is crude, and those within an ion's own shell, which colour many such crystals, are missing."]}, "run_times": {"this_property": ["HSE06 single point with band energies (10 atoms, 81 k-points, bands at 8 k-points, spin-polarised): 49 s on 16 vCPUs (Intel Xeon).", "r²SCAN+U single point with independent-particle optics (10 atoms, 8×8×8 k-mesh, 83 bands, k·p interpolation between the k-points, spin-polarised): 39 s on 16 vCPUs (Intel Xeon).", "r²SCAN+U single point with independent-particle optics (10 atoms, 8×8×8 k-mesh, 1 k-point for the optics, 28 empty bands, spin-polarised): 38 s on 16 vCPUs (Intel Xeon).", "Together these used 34 vCPU-minutes."]}}